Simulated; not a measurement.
{"formula": "Sc3Sn2", "space_group": "P4/mbm", "property": "Mössbauer parameters", "of": {"nucleus": "119Sn"}, "method": {"name": "r²SCAN", "program": "dft", "known_error": "In our tests its isomer shifts missed 27 measured ones by 0.12 mm/s on average, and its splittings were typically a quarter off, and too large for tin(II)."}, "notes": ["The parameters are for atoms at rest. Velocities are for the γ ray of 23.87 keV. The splitting has the sign of eQVzz, for the excited level's tabulated quadrupole moment Q of −132 mb (Stone, IAEA, INDC(NDS)-0833, 2021).", "The isomer shift is against CaSnO₃ or SnO₂, from the density at the nucleus by a straight line that is fitted to the measured shifts of 27 sites. How well it ranks similar crystals hasn't been tested.", "Spin–orbit coupling is left out, which can move the gradients at and beside Sn. In our tests it moved some heavy elements' by next to nothing, and Bi's in Bi₂Se₃ by over half."], "structure": {"cell": {"a": 7.583, "c": 4.146}, "sites": [["Sc", "2a", 0, 0, 0], ["Sc", "4h", 0.1675, 0.6675, 0.5], ["Sn", "4g", 0.3632, 0.8632, 0]], "relaxed_in": "r²SCAN", "starting_structure": "a calculated one from the Alexandria database"}, "values": {"sites": {"Sn": {"isomer_shift_mm_per_s": 1.82, "quadrupole_splitting_mm_per_s": -1.11, "Vzz_1e21_V_per_m2": 13.3, "asymmetry": 0.28, "Vzz_axis": "at right angles to c (towards a neighbouring Sn)"}}}, "ground_state": {"method": "r²SCAN", "program": "dft", "energy_above_hull_meV_per_atom": 111, "magnetic_order": "none"}, "notes_on_the_results": {"notes": ["By Löwdin's projections, Sn's valence shell holds 1.41 s and 3.39 p electrons, of which the p orbital along the axis of Vzz holds 0.98 electrons, and the two across it 1.21 each on average. These counts move charge from anions to cations, so they compare only between sites with like neighbours, and to about 0.03 electron. In our tests such counts followed large changes of a gradient, but not always those of about 10%. In a few test crystals an s electron was worth about +3.6 mm/s of shift, and a p electron −0.4."]}, "run_times": {"this_property": ["r²SCAN single point with electric field gradients, 2 runs (10 atoms): 5 s (784 k-points) and 10 s (1,664 k-points) on 16 vCPUs (AMD EPYC).", "r²SCAN single point (10 atoms, 384 k-points): 37 s on 4 vCPUs (Intel Xeon).", "Together these used 6.5 vCPU-minutes."]}}